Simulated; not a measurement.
{"formula": "SrLaCu2Sb2", "space_group": "P-3m1", "property": "optical response and colour of a metal", "method": {"name": "r²SCAN+rVV10", "program": "dft", "known_error": "In our tests on 21 metals, its reflectance near 633 nm missed the measured one by 4 percentage points in the median, but by 19 to 28 in copper, TiN and AuAl₂, and in an earlier test by 38 in VN."}, "notes": ["The spectrum is that of independent particles, without local fields or spin–orbit coupling. The free electrons' damping isn't calculated, but taken as 0.1 eV. The transitions between bands are smeared by 0.1 eV, and their lifetimes, which would smooth peaks and dips, are left out.", "A reflectance is a flat surface's at normal incidence, and the colour is that of its mirror reflection in daylight. They and ε are means over polarisations. The film is free-standing and has that mean ε, and the sunlight is AM1.5G. The sphere is far smaller than the wavelength, and a value for a range is a mean over photon energy.", "r²SCAN+rVV10 puts the filled d bands of Cu too high, so any transitions from them begin too low, in a true metal by some tenths of an eV. r²SCAN+rVV10 misplaces the f levels of La, so the transitions from or to them are unreliable.", "The lowest plasmon is taken as the first energy at which ε₁ rises through zero with an ε₂ under 2, or under 5 if that zero is sharp. The strongest peak of energy loss can lie far higher. Over 8 eV ε₁ often grazes zero, so the plasmon can be many eV wide, and another zero could have counted. Its energy hasn't been tested against measurement."], "values": {"unscreened_plasma_energy_of_free_electrons_eV": 2.41, "least_unscreened_plasma_energy_over_polarisations_eV": 0.99, "polarisation_of_plasmon_and_onset": "across c", "lowest_plasmon_eV": 12.65, "interband_onset_eV": null, "reflectance_percent": {"450 nm": 40, "550 nm": 48, "633 nm": 46, "650 nm": 47}, "permittivity_at_633_nm": {"ε1": 10, "ε2": 17}, "interband_ε2": {"0.5 eV": 8.3, "0.75 eV": 5.7, "1 eV": 5.6, "1.25 eV": 2.3, "1.5 eV": 8.3, "2 eV": 16, "3 eV": 9.8, "5 eV": 7.7}, "colour_CIELAB": {"L*": 74, "a*": -6, "b*": 7, "C*": 9}, "sunlight_absorbed_by_an_opaque_piece_percent": 59, "daylight_through_a_10_nm_film_percent": 25, "width_of_hyperbolic_range_eV": 0.21, "absorption_of_a_small_sphere_in_water_um2_per_um3": {"400 to 700 nm": 14, "700 to 1350 nm": 2.6}, "mean_interband_ε2_from_800_to_2500_nm": 5.5}, "structure": {"cell": {"a": 4.429, "c": 8.866}, "sites": [["Sr", "1a", 0, 0, 0], ["La", "1b", 0, 0, 0.5], ["Cu", "2d", "1/3", "2/3", 0.278], ["Sb", "2d", "1/3", "2/3", 0.7481]], "relaxed_in": "r²SCAN+rVV10", "starting_structure": "a calculated one from the Alexandria database"}, "ground_state": {"method": "r²SCAN+rVV10", "program": "dft", "energy_above_hull_meV_per_atom": 49, "magnetic_order": "none"}, "notes_on_the_results": {"notes": ["The free electrons' plasma energy is 2.41 eV (2.9 across c and 1.0 along c). The plasmon is given for light polarised across c, where the crystal conducts best. That polarisation's ε₁ first rises through zero at 0.72 eV, but with an ε₂ of 7.9 that is too damped to count as a plasmon. The lowest zero that is sharp, or has little loss, is the plasmon at 12.65 eV.", "Up to 8 eV, the mean ε₂ of the transitions between bands has local peaks of 19 at 2.3 eV, 12 at 3.8 eV and 8.9 at 5.4 eV. For light polarised across c, the ε₂ of the transitions between bands is already over 1 at 0.3 eV, the lowest energy that is looked at, so no onset is given. A clear window, in which it stays under 1 just above the plasmon, is looked for only where the plasmon lies under 5 eV.", "At 633 nm, depending on the polarisation, it reflects 47% across c and 45% along c, a contrast of 2 points.", "The absorption of a small sphere of it in water has no strong, clear peak between 0.5 and 5 eV, but rises to 49 μm² per μm³ by 5 eV. The sphere's plasmon needs ε₁ near −3.5 and a small ε₂.", "From 0.3 eV, the lowest energy that is looked at, to 0.51 eV the crystal is hyperbolic: ε₁ is negative for one polarisation and positive for another, and in both larger in size than ε₂. The loss matters least at 0.32 eV, where ε is −51 + 32i across c and 13 + 9.9i along c. Its upper end is set by the negative ε₁, and just beyond it ε is −13 + 13i across c."]}, "run_times": {"this_property": ["r²SCAN+rVV10 single point with independent-particle optics (6 atoms, 450 k-points, 105 bands, k·p interpolation between the k-points): 54 s on 4 vCPUs (AMD EPYC)."]}}